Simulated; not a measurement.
{"reaction": "[VOF₃(H₂O)₂] + HF ⇌ [VOF₃(HF)(H₂O)] + H₂O", "what": "Exchange of hydroxide, oxide or water for HF, to give V(V) with 4 × fluoride, at a net charge of 0", "ligand": {"name": "fluoride", "as_a_neutral_molecule": "HF", "SMILES_without_its_movable_protons,_and_with_its_donors_numbered": "[F-:1]"}, "about": "An equilibrium in water at 25 °C and infinite dilution, of the sort that decides what wet etches, cleans and polishes dissolve and keep in solution. A complex here has one central atom, and is given in its lowest form found, with whatever number of bound waters that has. Ions and ligands are crossed to fill series, so many of these species would really precipitate, polymerise or react further, or form too slowly to be seen, and none of that is considered.", "series": ["Exchange of hydroxide, oxide or water for HF, to give M(V) with 4 × fluoride, at a net charge of 0", "Exchange of hydroxide, oxide or water for L, with a charge of 0, to give V(V) with 4 × L, at a net charge of 0", "Exchange of hydroxide, oxide or water for HF, to give V(V) with n × fluoride, at a net charge of 0", "Exchange of hydroxide, oxide or water for HF, to give V(V) with 4 × fluoride, at a net charge of q"], "method": {"solvent": "There are two models of the water, both inside a continuum. The fuller one gives each solute 12 explicit outer waters, beyond any that are bound to its centre. The other has no outer waters. The continuum has no hydrogen bonds, and hydrates small or highly charged ions too weakly, so without outer waters a reaction that neutralises charge is often too favourable by many powers of ten.", "structures": "The learned potential OrbMol-v2, with a cheap continuum and corrections from DFT, searched the number of bound waters, the donors, the protons' places, the shape and the conformation. The lowest forms were then relaxed in B3LYP-D4 by PySCF, in C-PCM water with SMD's radii, with def2-SVP on H to F, def2-TZVP on heavier atoms (less the main groups' f functions), and diffuse functions on N, chalcogens and halogens. They were ranked by their free energy in ωB97M-V, the main method, less 8 kJ/mol for each bound water, which is our estimate of its gain from outer waters. The lowest was given outer waters, as were any close second and any likely form with one or two more bound waters, which may last only among outer ones. The lowest of those was then taken, by that method and the potential's vibrations, or by DFT's own where those were in doubt. It's used in every method. The model with no outer waters uses the form from which that cluster was begun, which needn't be its own lowest. Except under its clusters, a species is described below as it is with no outer waters.", "outer_waters": "The learned potential searched about 250 arrangements of the outer waters on that form, and B3LYP-D4 relaxed the whole of the likeliest cluster in which the solute keeps its protons and ligands. Its vibrations are from one-sided differences of DFT's forces, less the potential's estimate of their anharmonic error. A solute X has the chemical potential of X(H₂O)₁₂, less that of (H₂O)₁₂ at a twelfth of the liquid's concentration. One minimum so stands for the liquid's many arrangements. Bound waters may come off as it relaxes, which leaves more than 12 outer ones, and those further ones are subtracted at water's own chemical potential. The solute's conformation isn't searched again among the waters, so it may keep an inner hydrogen bond that they would really open. A free ligand, or an ion with only water's ligands, usually has the mean of two or three independent searches. Any CCSD(T) value with outer waters is ωB97M-V's, plus what CCSD(T) changes in the reaction without them, in which each proton is for this counted as H₃O⁺ less H₂O. There is none if a species has another form among the waters.", "free_energies": "All methods share the terms for nuclear motion: a rigid rotor with B3LYP-D4's unscaled harmonic vibrations, from differences of its forces, with Grimme's free-rotor entropy for modes under about 100 cm⁻¹. Small imaginary wavenumbers, which waters' nearly free turns often give, count as real. The terms include the spin's multiplicity and the symmetry number, which for a complex and its clusters is that of its donors on the nearest ideal polyhedron, halved if it's chiral and its ligand isn't. A linear complex has the whole molecule's, if that is larger. Other forms, conformers and orbital degeneracy aren't counted. Solutes are at 1 mol/L, and water is the pure liquid.", "stand_ins": "So it searched again, with a closed-shell element standing in for the centre, for the outer waters of [VOF₃(H₂O)₂], and for the outer waters of [VOF₃(HF)(H₂O)]. DFT relaxed both results with the real element, and the second was taken if it was clearly lower or a new form.", "energies": "Final energies are single points by PySCF, in the def2-TZVPD basis with density fitting, in SMD's continuum of water at 25 °C, with SMD18's radii for Br and I and at least 2 Å for each metal. Elements past Kr have def2's scalar-relativistic core potentials, and there is no other relativity, no spin–orbit coupling and no counterpoise correction. The second continuum is C-PCM, with 1.2 times the van der Waals radii (1.32 Å for H, and at least 2.4 Å for metals) and no surface tensions. The values in a vacuum are on the same structures. There most ions with two or more negative charges don't bind their last electrons, which only the basis holds in. CCSD(T) is a composite estimate of its basis limit in a vacuum, with ωB97M-V's solvation energy added: Hartree–Fock in quadruple zeta, MP2's correlation extrapolated from triple and quadruple zeta (both by PySCF), and Psi4's DLPNO-CCSD(T) less its local MP2 in triple zeta, with its normal cut-offs, but for a tight one on pairs and looser ones on triples. The bases are jun-cc-pV(n+d)Z for H, B to F and Al to Cl, cc-pwCVnZ for the d block, and aug-cc-pwCVnZ less its highest diffuse shell for the heavier p block, with core potentials from Cu on. The d block's outer cores and the heavier p block's d shells are correlated, and other cores are frozen. On 14 small reactions of ours, the local approximation was 0.014 eV (0.6% of their mean size) from canonical CCSD(T) on average, and at most 0.04 eV (3%), and bound every complex a little too weakly. The local approximation can err more for a metal's oxo ions than for other species. On seven such reactions it was within 0.04 eV of canonical CCSD(T) for four, and off by 1.0, 2.2 and 2.3 powers of ten for the rest, the last being for HMnO₄'s pKa with no outer waters, which it puts at −2.0 against the canonical −4.3 (about 50% off).", "water": "With outer waters, a water molecule's chemical potential is the step from (H₂O)₁₂ to (H₂O)₁₃, by the means of about 16 searches of each. Without them, it's that of one molecule in the continuum, at 55.34 mol/L.", "properties": "Charges, spins and Wiberg's bond orders are of ωB97M-V's orbitals in SMD, in intrinsic atomic orbitals that are built on the free atoms' Hartree–Fock orbitals. The frontier levels are that calculation's too, where the lowest empty one is often a diffuse state, and the dipole is about the centre of mass.", "tests": "Of 464 species that were searched again with twice the starts, 13 came out over 14 kJ/mol lower with outer waters, which is 2.5 powers of ten in a constant, and 13 as much higher. The largest fall was 25 kJ/mol. Of 925 searches of outer waters on ions that had several, 1 ended over 25 kJ/mol above their middle one, or the lower of two. Such a stray is left out, but wouldn't be noticed in a complex with a ligand, which nearly always has only one. In 189 reactions with no outer waters, ωB97M-V/def2-QZVPPD was 2.9 kJ/mol from the main method on average (4.2% of their free energies' mean size). In 189 reactions with no outer waters, ωB97M-V by Psi4 was 0.9 kJ/mol from the main method on average (1.3% of their free energies' mean size).", "runs": "The runs below include those on rival forms, whose warnings needn't apply to the forms that are used."}, "no_value_with_outer_waters": "No cluster of [VOF₃(HF)(H₂O)] lasted in DFT: in 4 attempts, a hydroxide or hydronium ion split off; in 1 attempt, a ligand came off the centre.", "results": [{"model": "with no outer waters", "equation": "[VOF₃(H₂O)₂] + HF ⇌ [VOF₃(HF)(H₂O)] + H₂O", "known_error": "We found too few measured constants of this sort to check it. As a rough guide, this is the check of our binding constants. Against 553 binding constants that were measured, or follow from measured constants, ωB97M-V's values with no outer waters were 9.3 powers of ten off on average (185% of their mean size), with a mean error of +9.3.", "log₁₀ K of exchange": {"ωB97M-V": -3.0, "PBE0-D3(BJ)": -2.8, "r²SCAN-D4": -3.0, "LC-ωPBE-D3(BJ)": -2.8}, "in_another_continuum": {"ωB97M-V in C-PCM": -3.8}}], "free_energy's_parts_kJ_per_mol": {"ωB97M-V energy in a vacuum": 3.6, "ωB97M-V SMD solvation": 12.1, "B3LYP-D4 nuclear motion, with spin and symmetry": 1.3, "total with no outer waters": 16.9}, "species": [{"species": "[VOF₃(H₂O)₂]", "spin": "singlet", "coordination_number": 6, "shape": "distorted octahedral", "opposite_each_other": ["F and F", "F and H₂O", "H₂O and O"], "bonds_to_the_centre": [{"donor": "F", "B3LYP-D4_lengths_Å": [1.771, 1.792, 1.792], "ωB97M-V_bond_orders": [0.75, 0.7, 0.7]}, {"donor": "O", "B3LYP-D4_lengths_Å": [1.565], "ωB97M-V_bond_orders": [2.14]}, {"donor": "H₂O", "B3LYP-D4_lengths_Å": [2.13, 2.369], "ωB97M-V_bond_orders": [0.29, 0.14]}], "ωB97M-V_charges_e": {"V": 1.61, "F, on average": -0.5, "O": -0.37, "H₂O, on average": 0.14}, "most_positive_proton": {"on": "O", "ωB97M-V_charge_e": 0.443, "B3LYP-D4_bond_length_Å": 0.973}, "ωB97M-V_levels_eV": {"highest filled": -12.061, "lowest empty": -1.413}, "ωB97M-V_dipole_D": 10.45, "ωB97M-V_SMD_solvation_energy_kJ_per_mol": -100.3, "CCSD_T1_diagnostic": 0.0282, "B3LYP-D4_zero_point_energy_kJ_per_mol": 156.2, "symmetry_number": 1, "searched": {"relaxations by the learned potential": 352, "constitutions ranked by DFT": 11, "forms that DFT began to relax": 9}, "other_forms": [{"form": "[VOF₃(H₂O)]", "spin": "singlet", "shape": "square pyramidal", "donors": {"F": 3, "H₂O": 1, "O": 1}, "free_energy_above_it_with_no_outer_waters_kJ_per_mol": {"ωB97M-V": 1.8, "PBE0-D3(BJ)": -3.0, "r²SCAN-D4": 4.8, "LC-ωPBE-D3(BJ)": -3.5}}], "its_clusters_with_outer_waters": [{"hydrogen_bonds_given_to_the_outer_waters": 4, "hydrogen_bonds_taken_from_them": 4, "ωB97M-V_charge_on_them_e": 0.24, "B3LYP-D4_bonds_to_the_centre_Å": {"F": [1.795, 1.817, 1.824], "O": [1.568], "H₂O": [2.01, 2.306]}, "ωB97M-V_chemical_potential_less_that_with_no_outer_waters_kJ_per_mol": -1.8}]}, {"species": "HF", "spin": "singlet", "most_positive_proton": {"on": "F", "ωB97M-V_charge_e": 0.511, "B3LYP-D4_bond_length_Å": 0.936}, "ωB97M-V_most_negative_donor's_charge_e": -0.51, "ωB97M-V_levels_eV": {"highest filled": -14.327, "lowest empty": 2.126}, "ωB97M-V_dipole_D": 2.17, "ωB97M-V_SMD_solvation_energy_kJ_per_mol": -17.9, "CCSD_T1_diagnostic": 0.01, "B3LYP-D4_zero_point_energy_kJ_per_mol": 23.4, "symmetry_number": 1, "searched": {"relaxations by the learned potential": 88, "constitutions ranked by DFT": 1, "forms that DFT began to relax": 1}, "its_clusters_with_outer_waters": [{"hydrogen_bonds_given_to_the_outer_waters": 1, "hydrogen_bonds_taken_from_them": 2, "ωB97M-V_charge_on_them_e": 0.17, "ωB97M-V_chemical_potential_less_that_with_no_outer_waters_kJ_per_mol": -12.1}, {"hydrogen_bonds_given_to_the_outer_waters": 1, "hydrogen_bonds_taken_from_them": 1, "ωB97M-V_charge_on_them_e": 0.16, "ωB97M-V_chemical_potential_less_that_with_no_outer_waters_kJ_per_mol": -9.1}, {"hydrogen_bonds_given_to_the_outer_waters": 1, "hydrogen_bonds_taken_from_them": 2, "ωB97M-V_charge_on_them_e": 0.17, "ωB97M-V_chemical_potential_less_that_with_no_outer_waters_kJ_per_mol": -8.6}]}, {"species": "[VOF₃(HF)(H₂O)]", "spin": "singlet", "coordination_number": 6, "shape": "distorted octahedral", "opposite_each_other": ["F and H₂O", "HF and O"], "bonds_to_the_centre": [{"donor": "F", "B3LYP-D4_lengths_Å": [1.766, 1.778, 1.781], "ωB97M-V_bond_orders": [0.76, 0.72, 0.71]}, {"donor": "HF", "B3LYP-D4_lengths_Å": [2.688], "ωB97M-V_bond_orders": [0.05]}, {"donor": "O", "B3LYP-D4_lengths_Å": [1.557], "ωB97M-V_bond_orders": [2.14]}, {"donor": "H₂O", "B3LYP-D4_lengths_Å": [2.092], "ωB97M-V_bond_orders": [0.31]}], "ωB97M-V_charges_e": {"V": 1.62, "F, on average": -0.49, "HF": 0.03, "H₂O": 0.2, "O": -0.37}, "most_positive_proton": {"on": "F", "ωB97M-V_charge_e": 0.513, "B3LYP-D4_bond_length_Å": 0.938}, "ωB97M-V_levels_eV": {"highest filled": -12.785, "lowest empty": -1.556}, "ωB97M-V_dipole_D": 7.9, "ωB97M-V_SMD_solvation_energy_kJ_per_mol": -75.3, "CCSD_T1_diagnostic": 0.0279, "B3LYP-D4_zero_point_energy_kJ_per_mol": 120.5, "symmetry_number": 1, "searched": {"relaxations by the learned potential": 352, "constitutions ranked by DFT": 15, "forms that DFT began to relax": 8}, "B3LYP-D4_harmonic_wavenumbers_cm⁻¹": "85 92 99 106 126 162 226 245 263 286 312 321 347 350 444 601 648 657 714 1098 1564 3722 3799 3883", "B3LYP-D4_atoms_Å": "V 0.000 0.000 0.000; F 1.251 1.211 -0.360; F -0.518 2.101 1.595; F -1.151 -0.646 1.196; F -1.253 0.847 -0.912; O 1.311 -0.370 1.588; O 0.365 -1.220 -0.897; H -1.289 1.998 2.120; H 0.912 -0.593 2.447; H 2.004 0.292 1.755"}], "run_times": ["a search by a learned potential (OrbMol-v2, with a cheap continuum), with single points by B3LYP-D4 in C-PCM water in PySCF, 4 runs (2 to 13 atoms): 18 to 147 s each on 8 vCPUs (AMD EPYC, Intel Xeon).", "relaxation of the likeliest forms by B3LYP-D4 in C-PCM water, in PySCF, 2 runs (11 to 13 atoms): 190 to 223 s each on 8 vCPUs (AMD EPYC, Intel Xeon).", "a search by a learned potential (OrbMol-v2, with a cheap continuum), with single points and forces by B3LYP-D4 in C-PCM water in PySCF, 2 runs (13 to 14 atoms): 194 to 201 s each on 8 vCPUs (AMD EPYC).", "relaxation of the likeliest forms by B3LYP-D4 in C-PCM water, in PySCF, 2 runs (2 to 3 atoms): 16 to 17 s each on 4 vCPUs (AMD EPYC).", "vibrations by B3LYP-D4 in C-PCM water, in PySCF, 5 runs (2 to 11 atoms): 5 to 270 s each on 4 vCPUs (AMD EPYC, Intel Xeon).", "def2-TZVPD single points in PySCF, in four functionals in SMD water, and in ωB97M-V also in C-PCM and a vacuum, 7 runs (2 to 11 atoms): 9 to 252 s each on 4 vCPUs (AMD EPYC).", "a search for forms with more bound waters by a learned potential (OrbMol-v2, with a cheap continuum), with single points by B3LYP-D4 in C-PCM water in PySCF, 2 runs (13 to 14 atoms): 33 to 34 s each on 8 vCPUs (AMD EPYC).", "a search of outer waters by a learned potential (OrbMol-v2, with a cheap continuum), 5 runs (38 to 47 atoms): 374 to 795 s each on 32 vCPUs (AMD EPYC, Intel Xeon).", "relaxation with outer waters by B3LYP-D4 in C-PCM water, in PySCF, 7 runs (38 to 47 atoms): 313 to 985 s each on 16 vCPUs (AMD EPYC, Intel Xeon).", "a search of outer waters by a learned potential (OrbMol-v2, with a cheap continuum), with a closed-shell stand-in for the centre, 2 runs (46 to 47 atoms): 891 to 1,160 s each on 32 vCPUs (AMD EPYC, Intel Xeon).", "vibrations with outer waters by B3LYP-D4 in C-PCM water, in PySCF, 5 runs (38 to 47 atoms): 856 to 1,415 s each on 32 vCPUs (AMD EPYC, Intel Xeon).", "def2-TZVPD single points in PySCF, in three functionals in SMD water (47 atoms): 1,198 s on 16 vCPUs (AMD EPYC).", "def2-TZVPD single points in PySCF, in three functionals in SMD water, 3 runs (38 atoms): 551 to 857 s each on 8 vCPUs (AMD EPYC, Intel Xeon)."]}